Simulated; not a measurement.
{"formula": "GaIrSe3", "space_group": "P2_1/m", "property": "Bader charges", "method": {"name": "r²SCAN+rVV10, with Bader's analysis of the density", "program": "our DFT code", "known_error": "In our tests on over 100 crystals, our DFT code's and VASP's mean charges of an element differed by 0.01 e in the median, and by about 0.3 e at most, in perchlorates, where our DFT code's match a calculation with all the electrons."}, "notes": ["Sites are numbered by element in the order of the structure's list, and are given only where an element's atoms differ by 0.05 e or more.", "A Bader charge is not an oxidation state: in a salt it's usually smaller, and in an alloy it also counts how the atoms share the space.", "Our own script averages the atoms' charges, and gives any maximum of the density on a bond between two like atoms of a non-metal or metalloid to those atoms.", "The values leave out spin–orbit coupling."], "caution": "The crystal's structure or ground state is in some doubt; see the notes after the results.", "values": {"mean_charges_e": {"Ga": 0.98, "Ir": 0.29, "Se": -0.43}, "charges_of_unlike_sites_e": {"Se1": -0.51, "Se2": -0.4, "Se3": -0.36}, "mean_basin_volumes_Å3": {"Ga": 15.8, "Ir": 17.6, "Se": 27.2}}, "structure": {"cell": {"a": 6.401, "b": 3.769, "c": 9.602, "beta": 97.42}, "sites": [["Ga", "2e", 0.026, 0.25, 0.2502], ["Ir", "2e", 0.4542, 0.25, 0.8289], ["Se", "2e", 0.1433, 0.25, 0.6485], ["Se", "2e", 0.3968, 0.25, 0.2991], ["Se", "2e", 0.7102, 0.25, 0.0528]], "relaxed_in": "r²SCAN+rVV10", "starting_structure": "a calculated one from the Alexandria database"}, "ground_state": {"method": "r²SCAN+rVV10", "program": "our DFT code", "energy_above_hull_meV_per_atom": 88, "magnetic_order": "none"}, "notes_on_the_results": {"notes": ["The remaining notes are on the crystal's structure and ground state.", "Another structure of this formula, one built by analogy with a form of GaRhSe₃, in space group Pnma, lies 64 meV per atom below the crystal.", "At its size, the gap in r²SCAN+rVV10 is typically 20 to 40% too narrow, by our tests, and can be under half the real one."]}, "run_times": {"this_property": ["Our DFT code, r²SCAN+rVV10 single point with Bader charges (10 atoms, 168 k-points): 34 s on 4 vCPUs (AMD EPYC)."]}}